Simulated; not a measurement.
{"formula": "Ti2VCo", "space_group": "P4/mmm", "property": "orbital make-up of the electronic states", "method": {"name": "r²SCAN, with Löwdin's projections of the states", "program": "our DFT code", "known_error": "In our tests on 61 crystals, our DFT code and VASP agreed within 0.05 eV on a centre and 1 point on a share nine times in ten, but another choice of orbitals often changes a share by 10 to 60% of itself, and typically moves a centre by 0.1 eV, or by 0.3 for an early metal's d and 0.7 for a metal's p."}, "notes": ["Our DFT code projects the states on free atoms' orbitals, made orthogonal by Löwdin's method, and our own script averages over energy, so counts and shares are approximate.", "A shell's centre is the mean energy of the middle 80% of its filled states, over all its element's atoms, and its marks are the means around their 10% and 90% points. Its count includes its share of the bonds, so a formally empty shell has one too.", "Energies are from the Fermi level, and states are counted down to −12 eV, or −17 for Ti 3d and V 3d. A shell may have gaps between its marks, so its centre is a mean and needn't be a level. Weight in a distant band can pull a mark far out, and the centre too.", "Densities of states are of both spins, and are converged to about 5%, except beside narrow peaks and in dips. Those at the Fermi level are averaged over about 0.1 eV, so beside a steep edge they take in its tail.", "The rest of the states lies in shells that aren't named, such as most elements' outer s, or in no orbital, as between the atoms. Most metals' empty p shells aren't projected on, so their neighbours' counts and shares take in part of that weight.", "The remaining notes are on the crystal's structure and ground state.", "r²SCAN puts the magnetic metals Cr, Fe and Co too low in energy beside many of their compounds, so one that has been made can seem unstable, most of all where that element is among its competing phases.", "r²SCAN can give a metal moments that are too large, or that the real one lacks, and can choose the wrong order."], "caution": "The crystal's structure or ground state is in some doubt; see the notes after the results.", "structure": {"cell": {"a": 3.051, "c": 6.234}, "sites": [["Ti", "2g", 0, 0, 0.264], ["V", "1c", 0.5, 0.5, 0], ["Co", "1d", 0.5, 0.5, 0.5]], "relaxed_in": "r²SCAN", "starting_structure": "a calculated one from the Alexandria database"}, "values": {"filled_shells": {"Ti 3d": {"electrons_per_atom": 3.0, "centre_eV": -1.88, "lower_mark_eV": -3.6, "upper_mark_eV": -0.4}, "V 3d": {"electrons_per_atom": 3.9, "centre_eV": -1.66, "lower_mark_eV": -3.0, "upper_mark_eV": -0.7}, "Co 3d": {"electrons_per_atom": 7.8, "centre_eV": -2.51, "lower_mark_eV": -3.7, "upper_mark_eV": -1.3}}, "states_at_the_fermi_level_per_eV_per_atom": 0.85, "mean_states_per_eV_per_atom_in_ranges_from_the_fermi_level": {"−1.5 to 0 eV": 1.03, "−0.3 to 0 eV": 0.83, "0 to 0.3 eV": 1.1, "0 to 1.5 eV": 1.18}, "shares_at_the_fermi_level_percent": {"Ti 3d": 56, "V 3d": 23, "Co 3d": 9, "the rest": 12}, "states_at_the_fermi_level_per_eV_per_atom_of_its_element": {"Ti 3d": 0.96, "V 3d": 0.8, "Co 3d": 0.31}}, "ground_state": {"method": "r²SCAN", "program": "our DFT code", "energy_above_hull_meV_per_atom": 6, "magnetic_order": "antiferromagnetic", "kind_of_order_is_decided_in_this_method": false}, "notes_on_the_results": {"notes": ["Within 1.5 eV of the Fermi level the density of states, per eV and atom and averaged over about 0.1 eV, is highest (2.07) at −1.45 eV. Within 1.5 eV of the Fermi level it is lowest (0.38) at −0.40 eV.", "The remaining notes are on the crystal's structure and ground state.", "Learned potentials relaxed some other structures of this formula and put them higher, and DFT didn't calculate them, so one may still be lower.", "The magnetic order is undecided, since the lowest states are too close to rank with confidence.", "In its magnetic order, a distortion shifts atoms by up to 0.02 Å, which is averaged out in the structure that is given."]}, "run_times": {"this_property": ["Our DFT code, r²SCAN single point with density of states (16 atoms, 192 k-points, 1,350-point k-mesh for the density of states, spin-polarised): 50 s on 16 vCPUs (AMD EPYC)."]}}